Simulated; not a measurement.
{"formula": "CaGa2Se4", "space_group": "I422", "property": "doping limits", "method": {"name": "r²SCAN+rVV10 supercells of the charged native defects, at one k-point, corrected for their size, and set against HSE06's band edges", "program": "VASP 6.6.1, with our DFT code for the band edges and the permittivity, and pydefect 0.10.1 for the correction", "known_error": "Where two crystals' limits differed by 0.75 eV or more, the one with the lower value had reached the higher measured carrier density in 26 of 26 p-type pairs, mostly against three oxides, and 36 of 47 n-type ones, and in wide gaps the limits can be too hopeful by 0.7 eV or more."}, "notes": ["The limits are from vacancies of Ca, Ga and Se; interstitial Ca, Ga and Se; the antisites Se on Ca, Se on Ga, Ca on Se, Ga on Se, Ga on Ca and Ca on Ga. Net charges are in brackets, with any spin. With its electrons paired, each is taken at its usual charges, or, if it has none, at growing charges of both signs, up to one that is too great for it, and beyond 4 only as far as its ions' full charges lead. Unpaired electrons are tried where one of those states has a level for them. A listed state needn't be the defect's stable one anywhere in the gap, and at a high charge may include carriers that the host traps beside it. The supercell has 56 atoms, and its images lie 12.3 Å apart. There, at one mean-value k-point, away from Γ, VASP relaxed 66 defect structures with PBEsol, and then, with r²SCAN+rVV10, each defect's best at each charge that it held. A relaxation stops, often at its first step in the second functional, once it is predicted to gain under 4 meV more in the first or 8 meV in the second, and that gain is counted. One that runs out of steps may have up to 50 meV left. The size correction (after Kumagai and Oba) uses a static permittivity of 11.6 to 18.2 by axis.", "A limit is the Fermi level at which the first of these native defects costs nothing, and says nothing of whether a dopant dissolves or is shallow.", "The remaining notes are on the crystal's structure and ground state.", "The gap in r²SCAN+rVV10 is typically 20 to 30% too narrow, by our tests."], "caution": "Some of these results are doubtful; see the notes after them.", "structure": {"cell": {"a": 7.487, "c": 6.196}, "sites": [["Ca", "2a", 0, 0, 0], ["Ga", "4c", 0, 0.5, 0], ["Se", "8j", 0.1749, 0.6749, 0.25]], "relaxed_in": "r²SCAN+rVV10", "starting_structure": "a calculated one from the Alexandria database"}, "values": {"host_band_gap_eV": 2.63, "p_type_limit_above_valence_band_eV": 0.56, "n_type_limit_below_conduction_band_eV": 0.76, "growth_for_these_limits": "the best for each doping", "are_only_lower_bounds": true}, "ground_state": {"method": "r²SCAN+rVV10", "program": "our DFT code", "energy_above_hull_meV_per_atom": 34, "magnetic_order": "none"}, "notes_on_the_results": {"notes": ["Aligned by the mean electrostatic potential, HSE06's valence-band top lies 0.27 eV below r²SCAN+rVV10's, and its conduction-band bottom 0.32 eV above r²SCAN+rVV10's, whose gap is 2.04 eV with the supercell's settings. The chemical potentials are bounded by the crystal's competing phases, calculated in our DFT code with r²SCAN+rVV10 at 0 K. Any lower form of its own formula is ignored. These energies put the crystal 25 meV per atom above its competing phases of other formulas, which is within the functional's error, so it is taken as level with them, which narrows the chemical potentials' range or fixes them.", "p-type limit: 0.56 eV, counted from the valence-band top into the gap. With the Fermi level there, interstitial Ca (2+) costs nothing. This is with chemical potentials, counted from the elements at 0 K, of −4.67 eV for Ca, −1.74 eV for Ga and 0.00 eV for Se, in equilibrium with elemental Se, solid CaSe from the Materials Project and solid Ga₂Se₃ from the Materials Project.", "In that growth, with the Fermi level at the valence-band top, the formation energies, in the order in which the donors would pin it, are −1.11 eV for interstitial Ca (2+), 0.51 eV for interstitial Ga (3+), 0.83 eV for Ca on Se (4+), 0.78 eV for Se on Ga (3+), 0.61 eV for interstitial Ga (2+, spin 1/2), 0.98 eV for Ca on Se (3+, spin 1/2), 0.76 eV for Se on Ga (2+, spin 1/2), 0.96 eV for the Se vacancy (2+), 1.21 eV for Ca on Se (2+), 2.15 eV for Ga on Se (3+), 0.78 eV for interstitial Ga (+), 0.78 eV for Se on Ga (+), 1.60 eV for Se on Ca (2+), 2.80 eV for Ga on Se (2+, spin 1/2), 1.60 eV for interstitial Ca (+, spin 1/2), 1.70 eV for Ga on Ca (+), 2.85 eV for the Se vacancy (+, spin 1/2), 3.00 eV for Ca on Se (+, spin 1/2) and 3.53 eV for Ga on Se (+). Where a defect costs more at a greater charge, by these energies it never takes that charge with the Fermi level in the gap. Interstitial Ca (2+) has 8 Se at 3.11 Å and 2 Ca at 3.73 Å.", "n-type limit: 0.76 eV, counted from the conduction-band bottom into the gap. With the Fermi level there, the Ca vacancy (2−) costs nothing. This is with chemical potentials, counted from the elements at 0 K, of −3.91 eV for Ca, −0.59 eV for Ga and −0.77 eV for Se, in equilibrium with solid CaSe from the Materials Project, solid Ga₂Se₃ from the Materials Project and solid GaSe from the Materials Project.", "In that growth, with the Fermi level at the conduction-band bottom, the formation energies, in the order in which the acceptors would pin it, are −1.52 eV for the Ca vacancy (2−), −0.90 eV for the Ga vacancy (3−), −0.25 eV for Ga on Ca (−), 0.26 eV for the Ga vacancy (2−, spin 1/2), 0.47 eV for Ga on Ca (2−, spin 1/2), 0.63 eV for Se on Ca (2−), 1.29 eV for Se on Ca (4−), 0.86 eV for the Se vacancy (2−), 0.76 eV for Ca on Ga (−), 1.77 eV for interstitial Se (2−), 2.95 eV for Ga on Se (3−), 2.34 eV for Ga on Se (2−, spin 1/2), 5.22 eV for Ca on Se (4−), 1.39 eV for Se on Ca (−, spin 1/2), 1.40 eV for the Se vacancy (−, spin 1/2), 3.17 eV for Ca on Se (2−), 1.92 eV for interstitial Se (−, spin 1/2), 2.31 eV for Ga on Se (−) and 3.32 eV for Ca on Se (−, spin 1/2). Where a defect costs more at a greater charge, by these energies it never takes that charge with the Fermi level in the gap. For Se on Ca (3−) there is only a rough estimate from PBEsol, by which it would pin the Fermi level later. Around the Ca vacancy (2−), its 8 nearest Se (at first 3.17 Å away) move about 0.05 Å outwards, and its 4 nearest Ga (at first 3.74 Å away) move about 0.1 Å inwards.", "HSE06 often falls short in a gap this wide. DD-RSH-CAM, a hybrid whose exact exchange follows the crystal's screening in r²SCAN, puts the band edges 3.1 eV apart, by our DFT code and without spin–orbit coupling. With its edges in place of HSE06's, the same defects would give a p-type limit of 0.72 eV and an n-type limit of 1.08 eV. In our tests on four oxides and nitrides, published n-type limits lay within about 0.2 eV of DD-RSH-CAM's, and three p-type ones between the two hybrids'.", "Se on Ca (4+), Se on Ca (+), Se on Ca (3+), Ga on Se (5+), Ga on Se (4+) and the Ca vacancy (−) are left out, since each doesn't hold that charge here, and takes electrons from the valence band or from distant atoms. Ca on Se (3−) is left out, since it doesn't hold that charge here, and gives electrons to the conduction band or to distant atoms. Whether a defect holds a charge was tested only in PBEsol or r²SCAN, so a state that is left out might be held with the Fermi level between r²SCAN's band edge and HSE06's. A hole or an electron in a wide orbital that is made of a band's own states is taken to move with that band's edge from r²SCAN to HSE06. The formation energies above include that change, which is 0.32 eV for interstitial Ca (+, spin 1/2) and 0.32 eV for Ga on Ca (2−, spin 1/2).", "A separate study of interstitial Se found a state at a charge of +2 that isn't counted here. In the same growth it would put the p-type limit at 0.76 eV, so the one that is given may be too hopeful.", "The remaining notes are on the crystal's structure and ground state.", "The crystal lies 34 meV per atom above another structure of this formula, a measured one (COD 1537523) in space group Fddd."]}, "run_times": {"this_property": ["Our DFT code, r²SCAN single point, 2 runs (7 atoms): 6 s (45 k-points) and 11 s (6×6×6 k-mesh) on 4 vCPUs (AMD EPYC).", "Our DFT code, r²SCAN single point with band energies, 4 runs (7 atoms): from 4 s (5×5×5 k-mesh, bands at 4 k-points) to 14 s (45 k-points, bands at 61 k-points) on 4 vCPUs (AMD EPYC), summing to 35 s.", "Our DFT code, HSE06 single point with band energies (7 atoms, 45 k-points, bands at 6 k-points): 69 s on 16 vCPUs (Intel Xeon).", "Our DFT code, r²SCAN DFPT Γ-point phonons, permittivity and Born charges with their ground state (7 atoms, 5×5×5 k-mesh, further k-points of its own for the field's response): 53 s on 16 vCPUs (Intel Xeon).", "pydefect, finite-size charge corrections, 104 runs: 2 to 5 s each on 4 vCPUs, summing to 4.5 min.", "Our DFT code, r²SCAN DFPT permittivity and Born charges with their ground state (7 atoms, 5×5×5 k-mesh, further k-points of its own for the field's response): 17 s on 16 vCPUs (Intel Xeon).", "Our DFT code, RPA@r²SCAN dielectric matrix at one q-point with its ground state (7 atoms, 4 k-points, 724 empty bands, 150 eV screening cutoff): 21 s on 16 vCPUs (Intel Xeon).", "Our DFT code, DD-RSH-CAM single point (7 atoms, 45 k-points): 21 s on 16 vCPUs (Intel Xeon).", "Our DFT code, DD-RSH-CAM's screened stand-in single point with band energies (7 atoms, 45 k-points, bands at 6 k-points): 63 s on 16 vCPUs (Intel Xeon).", "Its runs, timed or not, include those on the perfect crystal, and any on an element, but not those behind its hull of competing phases."]}}